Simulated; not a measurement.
{"formula": "Cs2TiSe3", "space_group": "Cmcm", "property": "electric field gradients and quadrupole couplings", "method": {"name": "r²SCAN+rVV10", "program": "dft", "known_error": "In our tests on 74 crystals, 83 quadrupole couplings of various elements lay typically 10% from the measured ones, and within 25% four times in five, though small ones can be far off."}, "notes": ["The gradients are for atoms at rest. Vzz is the tensor's principal value of largest size. A coupling is the size of eQVzz/h, for the isotope's tabulated quadrupole moment Q (Stone, IAEA, INDC(NDS)-0833, 2021). A site's number counts its element's sites in the structure's order.", "The remaining notes are on the crystal's structure and ground state.", "The gap in r²SCAN+rVV10 is typically 20 to 30% too narrow, by our tests."], "caution": "Some of these results are doubtful; see the notes after them.", "values": {"sites": {"Cs": {"Vzz_1e21_V_per_m2": 5.53, "asymmetry": 0.98, "isotope": "133Cs", "quadrupole_coupling_size_MHz": 0.459, "highest_NQR_line_MHz": 0.088}, "Ti": {"Vzz_1e21_V_per_m2": -1.28, "asymmetry": 0.71, "Vzz_axis": "along a", "isotope": "49Ti", "quadrupole_coupling_size_MHz": 7.64, "highest_NQR_line_MHz": 1.55}, "Se1": {"Vzz_1e21_V_per_m2": -1.07, "asymmetry": 0.52}, "Se2": {"Vzz_1e21_V_per_m2": -5.78, "asymmetry": 0.72}}}, "structure": {"cell": {"a": 12.816, "b": 9.414, "c": 6.821}, "sites": [["Cs", "8g", 0.1532, 0.1638, 0.25], ["Ti", "4c", 0, 0.5794, 0.25], ["Se", "4c", 0, 0.8296, 0.25], ["Se", "8e", 0.3672, 0, 0]], "relaxed_in": "r²SCAN+rVV10", "starting_structure": "a calculated one from the Alexandria database"}, "ground_state": {"method": "r²SCAN+rVV10", "program": "dft", "energy_above_hull_meV_per_atom": 0, "magnetic_order": "none"}, "notes_on_the_results": {"notes": ["Where the asymmetry is near 1, Vzz's sign and axis say little.", "The remaining notes are on the crystal's structure and ground state.", "An estimate puts this formula's other structure higher. It rests on a stored DFT result in the DFT code's r²SCAN, shifted by a fit to the scale of the DFT code's r²SCAN+rVV10. Only the shift depends on a structure that a learned potential relaxed."]}, "run_times": {"this_property": ["r²SCAN+rVV10 single point with electric field gradients (12 atoms, 90 k-points): 68 s on 4 vCPUs (Intel Xeon)."]}}